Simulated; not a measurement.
{"formula": "Ag2P3", "space_group": "C2/m", "property": "point defect", "of": {"defect": "O on P's site", "site": ["P", "4i", 0.32, 0, 0.0256]}, "method": {"name": "HSE06 supercell at one k-point, with the atoms held where r²SCAN left them after a search in PBEsol, and corrected for its size", "program": "VASP 6.6.1, with our DFT code for the band gap and the permittivities, and pydefect 0.10.1 for the correction", "known_error": "Twenty donors' levels were 0.13 eV from measured ones on average, but the eight deeper than 0.1 eV were 0.3 off and the worst 1.2."}, "notes": ["Charges from +1 to −1 were calculated, in a supercell of 50 atoms whose images lie 9.8 Å apart. There, at one mean-value k-point, away from Γ, VASP relaxed twelve defect structures with PBEsol, and then, with r²SCAN, the best at each charge that the defect held. A relaxation stops, often at its first step in the second functional, once it is predicted to gain under 4 meV more in the first or 8 meV in the second, and that gain is counted. One that runs out of steps may have up to 50 meV left. The size correction (after Kumagai and Oba) uses a static permittivity of 13.4 to 17.9 by axis. Of two sites it is on the one that is lowest at a charge of +1, by 0.13 eV in PBEsol. Its other charges were started only there, and on another site its levels may differ.", "Only the nearest neighbours are listed, so longer bonds may be left out."], "caution": "Some of these results are doubtful; see the notes after them.", "structure": {"cell": {"a": 5.984, "b": 14.839, "c": 4.681, "beta": 109.64}, "sites": [["Ag", "4e", 0.25, 0.25, 0], ["Ag", "4h", 0, 0.1007, 0.5], ["P", "4i", 0.32, 0, 0.0256], ["P", "8j", 0.1698, 0.3814, 0.6846]], "relaxed_in": "r²SCAN", "starting_structure": "a calculated one, made by putting other elements into a structure from the Materials Project or the Crystallography Open Database and relaxing it with the learned potential PET-OMat"}, "values": {"host_band_gap_eV": 1.02, "stable_charges": null, "transition_levels": [{"charges": "+1/0", "above_valence_band_eV": null, "below_conduction_band_eV": null}, {"charges": "0/-1", "above_valence_band_eV": null, "below_conduction_band_eV": null}]}, "ground_state": {"method": "r²SCAN", "program": "our DFT code", "energy_above_hull_meV_per_atom": 14, "magnetic_order": "none"}, "notes_on_the_results": {"notes": ["VASP then ran HSE06 on three of the defect's structures and on the perfect cell, with the atoms held. Those are the states that were stable in r²SCAN or might become so, and the hybrid hasn't tested any other charge. The valence-band top is the perfect cell's highest level, moved by r²SCAN's step from its k-point to the true top, and the gap of 1.0 eV is HSE06's by our DFT code.", "The study in r²SCAN has these doubts. At a charge of 0 the search missed a lower structure, that of the next charge, so its energy and levels aren't settled. That charge may be the lowest in mid-gap, so the energy there isn't settled. The hybrid ran only on its structures, so a level beside a charge of 0 isn't settled here either.", "As the Fermi level rises through the gap, the defect's charge seems to go from +1 to 0, then −1. (+1/0) isn't settled, and came out 0.50 eV above the valence-band top and 0.52 eV below the conduction-band bottom. (0/−1) isn't settled, and came out 0.52 eV above the valence-band top and 0.49 eV below the conduction-band bottom.", "Counting from the valence-band top, the study from r²SCAN's energies, in the same gap, has (+1/−1) at 0.57 eV. Not all of that study's levels are settled.", "At a charge of +1, it has 2 P at 1.69 Å, where P had 3 P at 2.21 to 2.25 Å (of which 1 P is now 3.16 Å away), and lies 0.6 Å off the site, and one P atom has moved 0.7 Å away from the defect's site. At a charge of 0, with one unpaired electron and 57% of the atoms' spin on one P, it has 2 P at 1.68 Å, where P had 3 P at 2.21 to 2.25 Å (of which 1 P is now 2.89 Å away), and lies 0.6 Å off the site. At a charge of −1, it has 2 P at 1.65 to 1.69 Å, where P had 3 P at 2.21 to 2.25 Å (of which 1 P is now 3.00 Å away), and lies 0.8 Å off the site.", "The remaining notes are on the crystal's structure and ground state.", "At its size, the gap in r²SCAN is typically 20 to 40% too narrow, by our tests, and can be under half the real one."]}, "run_times": {"this_property": ["Our DFT code, r²SCAN single point (10 atoms, 48 k-points): 8 s on 4 vCPUs (Intel Xeon Platinum 8488C).", "Our DFT code, HSE06 single point with band energies (10 atoms, 81 k-points, bands at 8 k-points): 2.7 min on 16 vCPUs (Intel Xeon).", "Our DFT code, r²SCAN single point with band energies (10 atoms, 108 k-points, bands at 4 k-points): 3 s on one H100 GPU.", "Our DFT code, r²SCAN DFPT Γ-point phonons, permittivity and Born charges with their ground state (10 atoms, 135 k-points, further k-points of its own for the field's response): 67 s on 16 vCPUs (AMD EPYC).", "pydefect, finite-size charge corrections, 13 runs: 2 to 3 s each on 4 vCPUs (AMD EPYC), summing to 33 s.", "Its runs, timed or not, include those on the perfect crystal, and the semilocal search for the defect's structures."]}}